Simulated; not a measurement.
{"formula": "PtAg3Au12", "space_group": "P4/mmm", "property": "orbital make-up of the electronic states", "method": {"name": "r²SCAN, with Löwdin's projections of the states", "program": "our DFT code", "known_error": "In our tests on 61 crystals, our DFT code and VASP agreed within 0.05 eV on a centre and 1 point on a share nine times in ten, but another choice of orbitals often changes a share by 10 to 60% of itself, and typically moves a centre by 0.1 eV, or by 0.3 for an early metal's d and 0.7 for a metal's p."}, "notes": ["Our DFT code projects the states on free atoms' orbitals, made orthogonal by Löwdin's method, and our own script averages over energy, so counts and shares are approximate.", "A shell's centre is the mean energy of the middle 80% of its filled states, over all its element's atoms, and its marks are the means around their 10% and 90% points. Its count includes its share of the bonds, so a formally empty shell has one too.", "Energies are from the Fermi level, and states are counted down to −12 eV. A shell may have gaps between its marks, so its centre is a mean and needn't be a level. Weight in a distant band can pull a mark far out, and the centre too.", "Densities of states are of both spins, and are converged to about 5%, except beside narrow peaks and in dips. Those at the Fermi level are averaged over about 0.1 eV, so beside a steep edge they take in its tail.", "These states are calculated without spin–orbit coupling, which would split Au 5d and Pt 5d."], "caution": "Some of these results are doubtful; see the notes after them.", "values": {"filled_shells": {"Pt 5d": {"electrons_per_atom": 9.3, "centre_eV": -2.36, "lower_mark_eV": -5.5, "upper_mark_eV": -0.9}, "Ag 4d": {"electrons_per_atom": 9.9, "centre_eV": -4.56, "lower_mark_eV": -6.3, "upper_mark_eV": -2.8}, "Au 5d": {"electrons_per_atom": 9.8, "centre_eV": -4.27, "lower_mark_eV": -6.3, "upper_mark_eV": -2.3}}, "states_at_the_fermi_level_per_eV_per_atom": 0.26, "mean_states_per_eV_per_atom_in_ranges_from_the_fermi_level": {"−1.5 to 0 eV": 0.45, "−0.3 to 0 eV": 0.27, "0 to 0.3 eV": 0.26, "0 to 1.5 eV": 0.26}, "shares_at_the_fermi_level_percent": {"Au 5d": 24, "Pt 5d": 7, "Ag 4d": 3, "the rest": 66}, "states_at_the_fermi_level_per_eV_per_atom_of_its_element": {"Pt 5d": 0.29, "Ag 4d": 0.038, "Au 5d": 0.084}}, "structure": {"cell": {"a": 4.112, "c": 16.375}, "sites": [["Pt", "1a", 0, 0, 0], ["Ag", "1b", 0, 0, 0.5], ["Ag", "2g", 0, 0, 0.2475], ["Au", "1c", 0.5, 0.5, 0], ["Au", "1d", 0.5, 0.5, 0.5], ["Au", "2h", 0.5, 0.5, 0.2484], ["Au", "4i", 0, 0.5, 0.1227], ["Au", "4i", 0, 0.5, 0.374]], "relaxed_in": "r²SCAN", "starting_structure": "a calculated one from the Alexandria database"}, "ground_state": {"method": "r²SCAN", "program": "our DFT code", "energy_above_hull_meV_per_atom": 9, "magnetic_order": "none"}, "notes_on_the_results": {"notes": ["Within 1.5 eV of the Fermi level the density of states, per eV and atom and averaged over about 0.1 eV, is highest (0.77) at −1.45 eV. Within 1.5 eV of the Fermi level it is lowest (0.24) at +1.25 eV.", "The rest of the states lies in shells that aren't named, such as most elements' outer s, or in no orbital, as between the atoms. At the Fermi level it is so large that the named shells are a poor description. Most metals' empty p shells aren't projected on, so their neighbours' counts and shares take in part of that weight."]}, "run_times": {"this_property": ["Our DFT code, r²SCAN single point with density of states (16 atoms, 243 k-points, 1,024-point k-mesh for the density of states): 55 s on 16 vCPUs (Intel Xeon)."]}}